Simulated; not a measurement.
{"formula": "C6H5Cu2N5", "space_group": "P2_1/c", "property": "point defect", "of": {"defect": "S on N's site", "site": ["N", "4e", 0.2876, 0.0591, 0.7822]}, "method": {"name": "r²SCAN+rVV10 supercell at one k-point, searched from several starting structures in PBEsol, relaxed in VASP, given its energies by single points in our DFT code, corrected for its size, and set against HSE06's band edges", "program": "VASP 6.6.1 for the supercells' structures, with our DFT code for their energies, our DFT code for the band edges and the permittivity, and pydefect 0.10.1 for the correction", "known_error": "Twenty donors' levels were 0.15 eV from measured ones on average, but the seven deeper than 0.1 eV were 0.4 off and the worst 1.4; formation energies were 0.5 eV off for Schottky and Frenkel pairs, nearly all in halides, and a like calculation of neutral oxygen vacancies was 0.8 eV off. All those tests but the oxygen vacancies' had VASP's energies for the supercells, and not our DFT code's. The cells weren't relaxed again in our DFT code, which would usually change the energies only slightly. A capture's relaxation and emission peak are more sensitive to that."}, "notes": ["Charges from +1 to −1 were calculated, in a supercell of 144 atoms whose images lie 10.1 Å apart. There, at one mean-value k-point, away from Γ, VASP relaxed eleven defect structures with PBEsol, and then, with r²SCAN+rVV10, the best at each charge that the defect held. A relaxation stops, often at its first step in the second functional, once it is predicted to gain under 4 meV more in the first or 8 meV in the second, and that gain is counted. One that runs out of steps may have up to 50 meV left. The size correction (after Kumagai and Oba) uses a static permittivity of 3.9 to 5.3 by axis. Of three sites it is on the one that is lowest at a charge of +1, by 0.27 and 0.51 eV in PBEsol. Its other charges were started only there, and on another site its levels may differ. Of the five sites that N has, only three were calculated.", "The remaining notes are on the crystal's structure and ground state.", "The gap in r²SCAN+rVV10 is typically 20 to 30% too narrow, by our tests."], "caution": "Some of these results are doubtful; see the notes after them.", "structure": {"cell": {"a": 7.113, "b": 14.735, "c": 7.484, "beta": 92.36}, "sites": [["Cu", "4e", 0.0194, 0.0655, 0.0911], ["Cu", "4e", 0.4738, 0.0586, 0.6077], ["C", "4e", 0.0729, 0.7432, 0.9536], ["C", "4e", 0.1616, 0.0416, 0.8727], ["C", "4e", 0.1812, 0.6637, 0.935], ["C", "4e", 0.3242, 0.6731, 0.3616], ["C", "4e", 0.3388, 0.0466, 0.372], ["C", "4e", 0.4298, 0.7493, 0.8457], ["N", "4e", 0.1051, 0.239, 0.4923], ["N", "4e", 0.1456, 0.6749, 0.4137], ["N", "4e", 0.2089, 0.068, 0.2793], ["N", "4e", 0.2876, 0.0591, 0.7822], ["N", "4e", 0.3568, 0.6671, 0.8827], ["H", "4e", 0.1224, 0.5977, 0.9645], ["H", "4e", 0.1507, 0.1802, 0.4384], ["H", "4e", 0.1654, 0.2025, 0.9527], ["H", "4e", 0.382, 0.607, 0.3317], ["H", "4e", 0.4262, 0.2484, 0.1958]], "relaxed_in": "r²SCAN+rVV10", "starting_structure": "a measured one from the Crystallography Open Database"}, "values": {"host_band_gap_eV": 3.0, "stable_charges": [1, 0], "further_charges_may_be_stable": true, "transition_levels": [{"charges": "+1/0", "above_valence_band_eV": 1.43, "below_conduction_band_eV": 1.57}], "formation_energy_with_fermi_level_at_valence_band_top_eV": {"+1": 0.85, "0": 2.29}, "formation_energy_with_fermi_level_in_mid_gap_eV": 2.29, "growth_for_these_energies": {"chemical_potentials_from_elements_at_0_K_eV": {"S": -0.67, "N": -0.14}, "in_equilibrium_with": ["the phases into which the crystal would decompose, in its place", "elemental C", "elemental Cu", "solid C₃H₆N₆", "solid Cu₃S₂ (structure by analogy)", "solid NH₃ from the Materials Project"]}, "unpaired_electrons": {"+1": 0, "0": 1}, "capture_of_a_carrier": {"charge_before": 1, "captures": "electron", "zero_phonon_line_eV": 1.57, "relaxation_energy_eV": 0.17, "mean_phonon_energy_meV": 80, "huang_rhys_factor": null, "classical_barrier_to_nonradiative_capture_eV": null, "emission_peak_if_radiative_eV": 1.4, "emission_width_at_300_K_eV": 0.28}}, "ground_state": {"method": "r²SCAN+rVV10", "program": "our DFT code", "energy_above_hull_meV_per_atom": 219, "magnetic_order": "none"}, "notes_on_the_results": {"notes": ["Aligned by the mean electrostatic potential, HSE06's valence-band top lies 0.81 eV below r²SCAN+rVV10's, and its conduction-band bottom 0.37 eV above r²SCAN+rVV10's, whose gap is 1.82 eV with the supercell's settings. Unless it is said below, a deep level stays put while those edges move, so its depth changes by that edge's shift.", "The formation energies and levels are from single points in our DFT code with r²SCAN+rVV10, at the same k-point, on the structures that VASP relaxed: the perfect cell's and the defect's at charges of +1, 0 and −1. The elements' energies are our DFT code's too, as the chemical potentials are. The structures, the spins, the orbitals that decide which states count and the relaxation that follows a capture are VASP's. So are r²SCAN's own gap and band edges above, and the energy by which the perfect crystal traps a carrier, which therefore compares only roughly with the energies here.", "At a charge of +1, it has 1 C at 1.58 Å, where N had 1 C at 1.17 Å, and lies 0.7 Å off the site. At a charge of 0, with one unpaired electron and 40% of the atoms' spin on one C, it has 1 C at 1.61 Å, where N had 1 C at 1.17 Å, and lies 0.8 Å off the site.", "By these energies the crystal can't form from H₂ and N₂ at 1000 K and 1 bar (−0.71 eV for H and −1.03 eV for N), so, of the growths that its competing phases allow, the one that needs the least of those gases is taken, whether or not it is the best. These energies put the crystal 219 meV per atom above its competing phases of other formulas, so it is taken as level with them, which narrows the chemical potentials' range or fixes them.", "At a charge of +1 the defect can capture an electron from the conduction-band bottom, which frees 1.57 eV. The atoms then move, by 1.5 amu^½ Å in mass-weighted distance, and give 0.17 eV to phonons, so the emission peaks at 1.40 eV. Of that relaxation, 0.05 eV is the correction for the cell's size, mostly for the ions' polarisation beyond it. The motion and its forces are only those within the cell. By the forces that set off that motion, the phonons' mean energy is 80 meV. That makes the band 0.27 eV wide at half its height in the cold, and 0.28 eV at 300 K. The classical barrier to capture and the Huang–Rhys factor are too sensitive to the small forces that were left on the initial structure to be given. Any error in HSE06's gap passes into these energies. Stiff modes rule the phonons' mean energy, and far softer ones the atoms' motion, so a Huang–Rhys factor made from that energy couldn't be trusted. The electron is taken from its band's edge, though by this method it first traps itself in this crystal, by perhaps 0.24 eV, which would lower the zero-phonon line by as much. In our tests in GaN, this method's emission peaks were 0.15 to 0.9 eV too low.", "At a charge of −1 the extra electrons spread widely from each of the search's usual starting structures that settled in PBEsol, whose conduction band lies too low. A DX centre isn't ruled out.", "These numbers aren't settled, and are only for information. With the Fermi level at the valence-band top, the formation energy came out at 5.85 eV at a charge of −1.", "No growth is in equilibrium with so unstable a crystal. Its own atoms' chemical potentials are on average 0.22 eV higher than those that are used, and one element's may be many times that, which would shift the formation energies, but not the levels. The supercell's shape and volume were held, and the strain around this S reaches its images, so the formation energies may be too high or too low.", "Only the nearest neighbours are listed, so longer bonds may be left out. HSE06 often makes so wide a gap too narrow, by a few tenths of an eV or, in the widest, by over 2 eV, so levels may lie further from one edge or both than is given, and one just inside the true gap may be missed. The edges' error also passes into the formation energies of charged states, and of those with a shallow or localised carrier.", "The remaining notes are on the crystal's structure and ground state.", "Its volume ends 7% smaller and its cell's c ends 7% shorter than in the measured structure from which it began."]}, "run_times": {"this_property": ["Our DFT code, r²SCAN single point, 2 runs (72 atoms): 12 s (12 k-points) and 21 s (48 k-points) on 16 vCPUs (AMD EPYC).", "Our DFT code, r²SCAN single point with band energies, 4 runs (72 atoms): from 20 s (12 k-points, bands at 29 k-points) to 31 s (12 k-points, bands at 40 k-points) on 16 vCPUs, summing to 1.8 min.", "Our DFT code, HSE06 single point with band energies (72 atoms, 12 k-points, bands at 2 k-points): 4.9 min on 32 vCPUs (Intel Xeon).", "Our DFT code, r²SCAN DFPT Γ-point phonons, permittivity and Born charges with their ground state (72 atoms, 24 k-points, further k-points of its own for the field's response): 14 min on 16 vCPUs (Intel Xeon).", "pydefect, finite-size charge corrections, 12 runs: 2 to 4 s each on 4 vCPUs, summing to 31 s.", "Our DFT code, r²SCAN+rVV10 single point, 4 runs (144 atoms, 1 k-point): from 93 s (charged cell) to 2.4 min (spin-polarised) on 4 vCPUs (Intel Xeon), summing to 7.1 min.", "Our DFT code, r²SCAN+rVV10 single point with band energies (72 atoms, 24 k-points, bands at 4 k-points): 2.5 min on 4 vCPUs (Intel Xeon).", "Its runs, timed or not, include those on the perfect crystal, and any on an element, but not those behind its hull of competing phases."]}}